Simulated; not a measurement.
{"formula": "C12H24MgO2", "space_group": "P-1", "property": "Seebeck coefficient against doping and temperature", "of": {"carriers": "holes"}, "method": {"name": "Boltzmann equation at a constant relaxation time, on r²SCAN's bands with spin–orbit coupling and without rVV10", "program": "The DFT code and BoltzTraP2 26.3.1", "known_error": "In our only tests with gaps over 1 eV in r²SCAN, on three oxides and TiCoSb, whose gaps reach 2.2 eV, it fell short of all 14 measured coefficients, typically by a third. Our checks add no k-points between the lines that a note describes, so a value can occasionally be off by several times what they show, above all where many bands cross near an edge, as in a supercell."}, "notes": ["Each mass is that of one parabolic band with as many holes and the same conductivity or Seebeck coefficient.", "While one sign of carrier conducts, the coefficient depends on how the relaxation time changes with energy, and not on its length. The second set of values has scattering in proportion to the density of states, which in doped crystals missed measurements by more, nearly always falling short, and sometimes had the wrong sign.", "The highest power factor is sought among the dopings of 10¹⁷ to 10²¹ per cm³ that give the coefficient the carriers' own sign, and leave the Fermi level within 0.5 eV of the gap.", "Doping only moves the Fermi level in the static crystal's bands, which is crude at 10²¹ per cm³. Phonon drag and polarons are left out, and whether the crystal can be so doped or so heated isn't calculated.", "The remaining notes are on the crystal's structure and ground state.", "The gap in r²SCAN+rVV10 is typically 20 to 30% too narrow, by our tests."], "caution": "Some of these results are doubtful; see the notes after them.", "values": {"net_doping_per_cm3": [1e+18, 1e+19, 1e+20, 1e+21], "seebeck_coefficient_microvolt_per_K": {"300 K": [691, 492, 292, 69], "600 K": [699, 500, 300, 76], "900 K": [725, 527, 327, 126]}, "seebeck_coefficient_with_scattering_by_density_of_states_microvolt_per_K": {"300 K": [677, 478, 279, 60], "600 K": [700, 502, 302, 87], "900 K": [786, 588, 392, 230]}, "seebeck_coefficient_by_axis_microvolt_per_K": {"best conducting": {"300 K": [693, 495, 294, 71], "600 K": [700, 502, 301, 78], "900 K": [729, 531, 332, 133]}, "second": {"300 K": [671, 473, 272, 48], "600 K": [686, 487, 287, 61], "900 K": [694, 496, 295, 72]}, "third": {"300 K": [686, 488, 288, 68], "600 K": [695, 497, 296, 71], "900 K": [698, 500, 299, 74]}}, "conductivity_over_relaxation_time_1e18_per_ohm_m_s": {"300 K": [0.0013, 0.013, 0.12, 0.88], "600 K": [0.00066, 0.0066, 0.064, 0.46], "900 K": [0.00047, 0.0047, 0.045, 0.34]}, "conductivity_over_relaxation_time_by_axis_1e18_per_ohm_m_s": {"best conducting": {"300 K": [0.0033, 0.033, 0.32, 2.3], "600 K": [0.0017, 0.017, 0.17, 1.2], "900 K": [0.0012, 0.012, 0.12, 0.91]}, "second": {"300 K": [0.00041, 0.0041, 0.039, 0.24], "600 K": [0.00019, 0.0019, 0.018, 0.12], "900 K": [0.00012, 0.0012, 0.012, 0.081]}, "third": {"300 K": [0.00017, 0.0017, 0.016, 0.11], "600 K": [8.6e-05, 0.00086, 0.0083, 0.059], "900 K": [5.7e-05, 0.00057, 0.0055, 0.04]}}, "fermi_level_below_the_valence_band_top_eV": {"300 K": [-0.18, -0.12, -0.06, 0.01], "600 K": [-0.39, -0.27, -0.15, -0.01], "900 K": [-0.59, -0.42, -0.24, -0.03]}, "conductivity_mass_in_electron_masses": {"300 K": [22, 22, 23, 32], "600 K": [43, 43, 44, 61], "900 K": [60, 61, 62, 82]}, "seebeck_mass_in_electron_masses": {"300 K": [4.6, 4.6, 4.4, 2.4], "600 K": [2.5, 2.4, 2.4, 1.3], "900 K": [2.0, 2.0, 2.0, 1.6]}, "highest_power_factor_over_relaxation_time_1e10_W_per_m_K2_s": {"300 K": 1.3, "600 K": 0.72, "900 K": 0.7}, "doping_at_that_power_factor_per_cm3": {"300 K": 3e+20, "600 K": 3e+20, "900 K": 4e+20}, "seebeck_coefficient_at_that_power_factor_microvolt_per_K": {"300 K": 202, "600 K": 206, "900 K": 203}, "gap_of_these_bands_eV": 3.82}, "structure": {"cell": {"a": 7.225, "b": 7.734, "c": 11.6, "alpha": 86.19, "beta": 81.33, "gamma": 70.58}, "sites": [["Mg", "2i", 0.2162, 0.1607, 0.2326], ["H", "2i", 0.052, 0.571, 0.1449], ["H", "2i", -0.076, 0.9592, 0.3618], ["H", "2i", 0.0675, 0.3548, 0.6235], ["H", "2i", 0.0623, 0.9235, 0.0776], ["H", "2i", 0.1451, 0.2264, 0.8133], ["H", "2i", 0.137, 0.6109, 0.569], ["H", "2i", 0.136, 0.7007, 0.9055], ["H", "2i", 0.1895, 0.5609, 0.3261], ["H", "2i", 0.1811, 0.1942, 0.4641], ["H", "2i", 0.1737, 0.3251, 0.0128], ["H", "2i", 0.2825, 0.7506, 0.5903], ["H", "2i", 0.2661, 0.8257, 0.8092], ["H", "2i", 0.1581, 0.8535, 0.4112], ["H", "2i", 0.282, 0.7369, 0.0934], ["H", "2i", 0.3619, 0.2895, 0.4062], ["H", "2i", 0.312, -0.0024, 0.9578], ["H", "2i", 0.3921, 0.4189, 0.8553], ["H", "2i", 0.3497, 0.3541, 0.6696], ["H", "2i", 0.3975, 0.3182, 0.0541], ["H", "2i", 0.3883, 1.029, 0.6233], ["H", "2i", 0.4704, 0.1106, 0.8866], ["H", "2i", 0.5268, 0.4576, 0.6101], ["H", "2i", 0.4303, 0.8762, 0.4336], ["H", "2i", 0.537, 0.5577, 0.7982], ["C", "2i", 0.0118, 0.6999, 0.1906], ["C", "2i", 0.052, 0.6728, 0.3174], ["C", "2i", 0.0703, 0.8555, 0.3423], ["C", "2i", 0.1371, 0.8173, 0.1377], ["C", "2i", 0.2239, 0.6425, 0.6286], ["C", "2i", 0.222, 0.7021, 0.8199], ["C", "2i", 0.3144, 0.1696, 0.3986], ["C", "2i", 0.3005, 0.2341, 0.0534], ["C", "2i", 0.4007, 0.5289, 0.7931], ["C", "2i", 0.3881, 0.479, 0.6686], ["C", "2i", 0.4127, 0.07, 0.9746], ["C", "2i", 0.4736, -0.0013, 0.4383], ["O", "2i", 0.0932, 0.7092, 0.7345], ["O", "2i", 0.1719, 0.9066, 0.235]], "relaxed_in": "r²SCAN+rVV10", "starting_structure": "a measured one from the Crystallography Open Database"}, "ground_state": {"method": "r²SCAN+rVV10", "program": "dft", "energy_above_hull_meV_per_atom": 224, "magnetic_order": "none"}, "notes_on_the_results": {"notes": ["The holes are so heavy that they may hop rather than move in bands, which the calculation assumes.", "The bands have a gap of 3.82 eV, against a gap of 3.82 eV without spin–orbit coupling.", "Within 0.3 eV of their top, the valence bands have maxima at the zone-boundary point k = (0.5, 0, 0.5) (one valley). Here k is in the reciprocal axes of the conventional cell. Valleys with a barrier of under 15 meV between them count as one. Where two bands cross, the interpolation can make the crossing look like a valley.", "The sums count the calculated bands' states within 1.2 eV of the band edges, with BoltzTraP2's limit on the Fermi function's argument (fd._FD_XMAX) set to 60. For the second set, our script finds the mean squared velocity at each energy in bins of 0.005 meV, on up to eight randomly shifted k-meshes.", "BoltzTraP2 interpolated the bands from 367 k-points that symmetry leaves distinct, and misses further points near the edges by about 1 meV. The crystal's lattice planes lie up to 11.5 Å apart, so each k-point near a band edge was put on a line of 12 across the zone, at right angles to those planes. As a check, the sums were repeated with lines of half as many, and with a Fourier series that is smoother from one line to the next, each time with other random shifts. That changes the given tables of Seebeck coefficients and conductivities by 1% or less, with a coefficient's size taken as at least 86 μV/K and at most 500.", "The values without an axis are for grains of all orientations side by side. In so low a symmetry the axes are the conductivity's principal ones, which are found anew at each doping and temperature. It can conduct under 5% as well along the third as it does at best, so the coefficient there is of little use.", "The remaining notes are on the crystal's structure and ground state.", "The crystal's relaxation moved far from the starting structure.", "Its volume ends 8% smaller than in the measured structure from which it began. The calculation leaves out thermal and zero-point expansion."]}, "run_times": {"this_property": ["r²SCAN single point, 2 runs (78 atoms): 11 s (18 k-points) and 26 s (75 k-points) on 16 vCPUs (AMD EPYC).", "r²SCAN single point with band energies, 3 runs (78 atoms, 18 k-points): from 16 s (bands at 15 k-points) to 27 s (bands at 54 k-points) on 16 vCPUs (AMD EPYC), summing to 63 s.", "r²SCAN+SOC single point with band energies, 2 runs (78 atoms, 18 k-points): 47 s (bands at 38 k-points) and 2.0 min (bands at 99 k-points) on 16 vCPUs (Intel Xeon).", "r²SCAN+SOC single point with band energies, 2 runs (78 atoms, 18 k-points, bands at 138 k-points): 3.0 to 3.7 min each on 16 vCPUs (Intel Xeon).", "BoltzTraP2, band interpolation and Boltzmann transport, 3 runs (78 atoms, 13 bands): from 11 s (184 irreducible k-points) to 16 s (367 irreducible k-points) on 4 vCPUs (Intel Xeon), summing to 40 s.", "BoltzTraP2, band interpolation and search for valleys (78 atoms, 13 bands, 97 irreducible k-points): 1 s on 4 vCPUs (AMD EPYC).", "Together these used 3.0 vCPU-hours."]}}